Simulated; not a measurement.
{"formula": "RbMo6Se7", "space_group": "R-3", "property": "orbital make-up of the electronic states", "method": {"name": "r²SCAN, with Löwdin's projections of the states", "program": "our DFT code", "known_error": "In our tests on 61 crystals, our DFT code and VASP agreed within 0.05 eV on a centre and 1 point on a share nine times in ten, but another choice of orbitals often changes a share by 10 to 60% of itself, and typically moves a centre by 0.1 eV, or by 0.3 for an early metal's d and 0.7 for a metal's p."}, "notes": ["Our DFT code projects the states on free atoms' orbitals, made orthogonal by Löwdin's method, and our own script averages over energy, so counts and shares are approximate.", "A shell's centre is the mean energy of the middle 80% of its filled states, over all its element's atoms, and its marks are the means around their 10% and 90% points. Its count includes its share of the bonds, so a formally empty shell has one too.", "Energies are from the Fermi level, and states are counted down to −17 eV. A shell may have gaps between its marks, so its centre is a mean and needn't be a level. Weight in a distant band can pull a mark far out, and the centre too.", "Densities of states are of both spins, and are converged to about 5%, except beside narrow peaks and in dips. Those at the Fermi level are averaged over about 0.1 eV, so beside a steep edge they take in its tail.", "The empty d shell of Rb isn't projected on, though those of Ca, Sr and Ba are. So the other atoms' figures take in part of that weight, and can read up to about a fifth higher than they would beside one of those three.", "The rest of the states lies in shells that aren't named, such as most elements' outer s, or in no orbital, as between the atoms. Most metals' empty p shells aren't projected on, so their neighbours' counts and shares take in part of that weight.", "These states are calculated without spin–orbit coupling, which would split Rb 4p and Se 4p."], "structure": {"cell": {"a": 9.706, "c": 24.736}, "sites": [["Rb", "6c", 0, 0, 0.1318], ["Mo", "18f", 0.0132, 0.1642, 0.5444], ["Mo", "18f", 0.019, 0.1642, 0.3623], ["Se", "6c", 0, 0, 0.2805], ["Se", "18f", 0.0059, 0.3746, 0.2964], ["Se", "18f", 0.011, 0.3712, 0.1194]], "relaxed_in": "r²SCAN", "starting_structure": "a measured one from the Crystallography Open Database"}, "values": {"filled_shells": {"Rb 4p": {"electrons_per_atom": 6.0, "centre_eV": -11.53, "lower_mark_eV": -11.6, "upper_mark_eV": -11.5}, "Mo 4d": {"electrons_per_atom": 5.1, "centre_eV": -2.5, "lower_mark_eV": -5.7, "upper_mark_eV": -0.7}, "Se 4p": {"electrons_per_atom": 4.4, "centre_eV": -3.23, "lower_mark_eV": -5.1, "upper_mark_eV": -1.1}}, "states_at_the_fermi_level_per_eV_per_atom": 0.35, "mean_states_per_eV_per_atom_in_ranges_from_the_fermi_level": {"−1.5 to 0 eV": 0.8, "−0.3 to 0 eV": 0.24, "0 to 0.3 eV": 0.47, "0 to 1.5 eV": 0.18}, "shares_at_the_fermi_level_percent": {"Mo 4d": 61, "Se 4p": 36, "the rest": 3}, "states_at_the_fermi_level_per_eV_per_atom_of_its_element": {"Mo 4d": 0.49, "Se 4p": 0.25}}, "ground_state": {"method": "r²SCAN", "program": "our DFT code", "energy_above_hull_meV_per_atom": 9, "magnetic_order": "none"}, "notes_on_the_results": {"notes": ["Within 1.5 eV of the Fermi level the density of states, per eV and atom and averaged over about 0.1 eV, is highest (1.25) at −0.95 eV. It stays above half of that from −2.48 to −0.43 eV, which reaches beyond those 1.5 eV. Unaveraged, it is under 0.002, as in a gap or a very light band, from about +0.32 to +1.32 eV.", "The remaining notes are on the crystal's structure and ground state.", "The ground state's Fermi level lies about 0.3 eV below a gap of about 1.0 eV, with 4 holes between them for every 28 atoms."]}, "run_times": {"this_property": ["Our DFT code, r²SCAN single point with density of states (28 atoms, 5×5×5 k-mesh, 9×9×9 k-mesh for the density of states): 2.9 min on 16 vCPUs (AMD EPYC)."]}}